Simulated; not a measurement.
{"formula": "Cs3Rb2InBr6", "space_group": "C2/m", "property": "band gap under pressure", "method": {"name": "r²SCAN+rVV10, from cells of slightly less and more volume with the shape and atoms relaxed, at 0 K", "program": "dft", "known_error": "In our tests of r²SCAN on nine mostly stiff crystals without moments, the gap's dE/d ln V was on average 1.0 eV from the measured one and its dE/dP 7 meV per GPa, though a soft crystal's error per GPa can be many times that."}, "notes": ["The remaining notes are on the crystal's structure and ground state.", "The gap of a halide in r²SCAN+rVV10 is typically 25 to 35% too narrow, by our tests."], "values": {"gap_slope_with_pressure_meV_per_GPa": -108, "gap_slope_with_log_volume_eV": 1.69, "least_direct_gap_slope_with_log_volume_eV": 1.46, "hydrostatic_bulk_modulus_GPa": 15.6}, "structure": {"cell": {"a": 21.533, "b": 4.932, "c": 9.887, "beta": 103.56}, "sites": [["Cs", "2a", 0, 0, 0], ["Cs", "4i", 0.3333, 0, 0.6638], ["Rb", "4i", 0.3344, 0, 0.1671], ["In", "2c", 0, 0, 0.5], ["Br", "4i", 0.1601, 0, 0.5921], ["Br", "4i", 0.1704, 0, 0.076], ["Br", "4i", 0.497, 0, 0.2658]], "relaxed_in": "r²SCAN+rVV10", "starting_structure": "a calculated one from the Alexandria database"}, "ground_state": {"method": "r²SCAN+rVV10", "program": "dft", "energy_above_hull_meV_per_atom": 48, "band_gap_eV": 3.38, "magnetic_order": "none"}, "notes_on_the_results": {"notes": ["With 2% less and more volume (steps of 0.02 in ln V), and the shape and atoms relaxed, the pressure changes by +0.33 and −0.30 GPa, which is a bulk modulus of 15.6 GPa. Each 1% of volume changes a by 0.33%, b by 0.35% and c by 0.32%, and the angles too.", "The r²SCAN+rVV10 gap changes by −35 meV when squeezed and by +32 meV when stretched, so dE/d ln V is 1.69 eV and dE/dP is −108.2 meV per GPa.", "The least direct gap changes by −31 meV when squeezed and by +28 meV when stretched, so its dE/d ln V is 1.46 eV and its dE/dP is −93.7 meV per GPa."]}, "run_times": {"this_property": ["r²SCAN+rVV10 relaxation in a fixed cell, 7 runs (12 atoms, 96 k-points): from 8 s (2 steps) to 24 s (1 step) on 16 vCPUs, summing to 93 s.", "r²SCAN+rVV10 single point with band energies, 3 runs (12 atoms, 24 k-points, bands at 27 k-points): 9 to 12 s each on 16 vCPUs (Intel Xeon), summing to 32 s.", "Together these used 33 vCPU-minutes."]}}